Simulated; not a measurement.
{"formula": "SrYAlSe4", "space_group": "P2_1/m", "property": "effective masses", "method": {"name": "r²SCAN+rVV10 without spin–orbit coupling or phonons, as the bare bands' conductivity masses, averaged over each edge's carriers at 300 K", "program": "The DFT code and BoltzTraP2 26.3.1", "known_error": "In our tests against HSE06 with spin–orbit coupling, r²SCAN's mean masses were 8% off for the electrons of 12 semiconductors and 13% off for the holes of nine, which were mostly too light."}, "notes": ["A carrier's mass is the harmonic mean over directions.", "The distance to the next band is the least at one k-point, among the states within 0.1 eV of the edge.", "Coordinates of k are in the reciprocal axes of the conventional cell.", "The remaining notes are on the crystal's structure and ground state.", "The gap in r²SCAN+rVV10 is typically 20 to 30% too narrow, by our tests."], "values": {"electron_mass_mₑ": 0.51, "electron_masses_by_direction_mₑ": {"at 2° from [10−1]": 0.41, "at 14° from [101]": 0.57, "along b": 0.58}, "electron_density_of_states_mass_mₑ": 0.5, "effective_density_of_conduction_states_at_300_K_per_cm3": 9e+18, "conduction_bottom_at": "zone-boundary point k = (0.5, 0, 0)", "distance_to_the_next_conduction_band_eV": 0.94, "hole_mass_mₑ": 0.66, "hole_masses_by_direction_mₑ": {"along b": 0.26, "at 11° from the normal to the ab plane": 2.4, "at 11° from a": 3.1}, "hole_density_of_states_mass_mₑ": 1.1, "effective_density_of_valence_states_at_300_K_per_cm3": 2.9e+19, "valence_top_at": "Γ", "distance_to_the_next_valence_band_eV": 0.38}, "structure": {"cell": {"a": 6.749, "b": 6.919, "c": 8.263, "beta": 107.14}, "sites": [["Sr", "2e", 0.2408, 0.25, 0.0582], ["Y", "2e", 0.2262, 0.25, 0.5558], ["Al", "2e", 0.7627, 0.25, 0.681], ["Se", "2e", 0.553, 0.25, 0.401], ["Se", "2e", 0.5646, 0.25, 0.87], ["Se", "4f", 0.0067, 0.5068, 0.7316]], "relaxed_in": "r²SCAN+rVV10", "starting_structure": "a calculated one from the Alexandria database"}, "ground_state": {"method": "r²SCAN+rVV10", "program": "dft", "energy_above_hull_meV_per_atom": 72, "magnetic_order": "none"}, "run_times": {"this_property": ["r²SCAN+rVV10 single point with band energies, 6 runs (14 atoms, 24 k-points): from 10 s (bands at 48 k-points) to 28 s (bands at 320 k-points) on 16 vCPUs (AMD EPYC), summing to 2.2 min.", "BoltzTraP2, band interpolation and Boltzmann transport (14 atoms, 3 bands, 669 irreducible k-points): 32 s on 4 vCPUs (AMD EPYC).", "Together these used 38 vCPU-minutes."]}}